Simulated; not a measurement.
{"formula": "BaPtO3", "space_group": "C2/m", "property": "Bader charges", "method": {"name": "r²SCAN, with Bader's analysis of the density", "program": "our DFT code", "known_error": "In our tests on over 100 crystals, our DFT code's and VASP's mean charges of an element differed by 0.01 e in the median, and by about 0.3 e at most, in perchlorates, where our DFT code's match a calculation with all the electrons."}, "notes": ["A Bader charge is not an oxidation state: in a salt it's usually smaller, and in an alloy it also counts how the atoms share the space.", "Our own script averages the atoms' charges, and gives any maximum of the density on a bond between two like atoms of a non-metal or metalloid to those atoms.", "The values leave out spin–orbit coupling.", "The remaining notes are on the crystal's structure and ground state.", "In our tests on compounds of Rh, Ir, Pd, Pt or Au with oxygen or a halogen, the gap in r²SCAN was typically 30 to 50% narrower than HSE06's, which may itself be too wide.", "With spin–orbit coupling a gap in r²SCAN is usually too narrow, so it needn't be nearer the real one than the gap without."], "caution": "The crystal's structure or ground state is in some doubt; see the notes after the results.", "values": {"mean_charges_e": {"Ba": 1.64, "Pt": 1.44, "O": -1.03}, "mean_basin_volumes_Å3": {"Ba": 23.8, "Pt": 13.0, "O": 13.4}}, "structure": {"cell": {"a": 10.056, "b": 5.668, "c": 5.547, "beta": 103.01}, "sites": [["Ba", "4i", 0.3301, 0, 0.2693], ["Pt", "2a", 0, 0, 0], ["Pt", "2c", 0, 0, 0.5], ["O", "4i", 0.1521, 0, 0.8133], ["O", "8j", 0.0766, 0.227, 0.2836]], "relaxed_in": "r²SCAN", "starting_structure": "a calculated one from the Open Quantum Materials Database"}, "ground_state": {"method": "r²SCAN", "program": "our DFT code", "energy_above_hull_meV_per_atom": 24, "magnetic_order": "none"}, "notes_on_the_results": {"notes": ["The remaining notes are on the crystal's structure and ground state.", "The crystal lies 24 meV per atom above another structure of this formula, one built by analogy with a form of BaMnO₃, in space group P6_3cm."]}, "run_times": {"this_property": ["Our DFT code, r²SCAN single point with Bader charges (10 atoms, 300 k-points): 21 s on 4 vCPUs (AMD EPYC)."]}}